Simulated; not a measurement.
{"formula": "BaCa3Rh", "space_group": "Imm2", "property": "relaxed structure and formation energy", "method": {"name": "r²SCAN", "program": "dft", "known_error": "On alloys and other crystals with few anions or none in our tests, it missed measured formation enthalpies by 0.05 eV per atom and volumes by 1.5% on average. Its competing phases and elements may have used any of our builds. Put on one zero, their energies agreed within 0.13 meV per atom in nine of ten, but about one magnetic run in fifty ended in another state."}, "notes": ["A learned potential took the relaxation's first steps, and DFT finished it. No distortion of lower symmetry was looked for, except any that an order of spins or orbitals brings, so the crystal may be unstable against one.", "The hull is built from a list of measured and predicted phases of these elements, in the same method. Most of those were relaxed by a learned potential and then loosely by DFT, which in a few left the potential's cell as it was.", "In our tests the cohesive energies of 22 transition metals missed by 0.4 eV per atom on average, and a compound carries its elements' errors in proportion.", "The states at the Fermi level are averaged over about 0.1 eV.", "A label such as Ca1 counts that element's sites, in the structure's order.", "The formation energy is relative to bcc Ba, fcc Ca and fcc Rh.", "Our list of phases has no other structure of this formula, so none was compared."], "values": {"formation_energy_eV_per_atom": -0.217, "energy_above_hull_meV_per_atom": 28, "cohesive_energy_eV_per_atom": 2.96, "band_gap_eV": 0.0, "states_at_fermi_level_per_eV_per_atom": 0.58, "unenhanced_sommerfeld_coefficient_mJ_per_K2_per_mol_of_atoms": 1.36, "density_g_per_cm3": 3.2, "volume_Å3_per_atom": 37.41, "magnetic_order": "none", "dimensions_of_bonding": 3, "is_polar": true, "nearest_neighbours_Å": {"Ca–Rh": 2.8, "Ba–Rh": 2.87}, "neighbours": {"Ba": "2 Rh at 2.87 and 3.65 Å and 1 Ca at 3.63 Å", "Ca1": "2 Rh at 2.80 and 3.03 Å (113° apart) and 1 Ca at 3.38 Å", "Ca2": "2 Rh at 2.84 and 3.18 Å and 1 Ca at 3.38 Å", "Ca3": "2 Rh at 2.85 and 3.55 Å and 1 Ba at 3.63 Å", "Rh1": "6 Ca (2 at 2.84, 2 at 2.85 and 2 at 3.03 Å) and 2 Ba at 3.65 Å", "Rh2": "6 Ca (2 at 2.80, 2 at 3.18 and 2 at 3.55 Å) and 2 Ba at 2.87 Å"}, "shortest_distances_of_other_pairs_Å": {"Ba–Ba": 3.79}, "lowest_mixture_of_other_formulas": [{"formula": "Ca3Rh", "space_group": "Pnma", "share_of_atoms": 0.467, "formation_energy_eV_per_atom": -0.305, "structure_is_by_analogy": true}, {"formula": "Ca5Rh", "space_group": "Pnma", "share_of_atoms": 0.3, "formation_energy_eV_per_atom": -0.215, "structure_is_from": "the Materials Project"}, {"formula": "Ba6Rh", "space_group": "Pnma", "share_of_atoms": 0.233, "formation_energy_eV_per_atom": -0.163, "structure_is_from": "Alexandria"}], "energy_above_that_mixture_meV_per_atom": 28}, "structure": {"cell": {"a": 9.11, "b": 9.44, "c": 8.701}, "sites": [["Ba", "4d", 0, 0.2008, 0], ["Ca", "4c", 0.2014, 0, 0.3646], ["Ca", "4c", 0.2971, 0, 0.74], ["Ca", "4d", 0, 0.2988, 0.5971], ["Rh", "2a", 0, 0, 0.6415], ["Rh", "2b", 0, 0.5, 0.9422]], "relaxed_in": "r²SCAN", "before_relaxation": {"source": "a calculated one from the Alexandria database", "space_group": "Imm2", "cell": {"a": 9.121, "b": 9.533, "c": 8.585}, "sites": [["Ba", "4d", 0, 0.1985, 0], ["Ca", "4c", 0.1998, 0, 0.3592], ["Ca", "4c", 0.2988, 0, 0.7388], ["Ca", "4d", 0, 0.3004, 0.5947], ["Rh", "2a", 0, 0, 0.6433], ["Rh", "2b", 0, 0.5, 0.9261]]}}, "notes_on_the_results": {"notes": ["The relaxation ended with a net 0.06 μB in its cell of 10 atoms, which counts as only a trace, so the final run had no spin."]}, "run_times": {"relaxation_and_ground_state": ["The learned potential PET-MAD, first guess at the structure, which DFT may not use (10 atoms): 13 s on 4 vCPUs (AMD EPYC).", "r²SCAN single point, 3 runs (10 atoms): from 16 s (96 k-points, light settings) to 68 s (3×3×3 k-mesh, spin-polarised) on 4 vCPUs (Intel Xeon), summing to 2.3 min.", "r²SCAN relaxation, 2 runs (10 atoms): 29 s (256 k-points, 2 steps) and 1.9 min (96 k-points, spin-polarised, 6 steps) on 16 vCPUs (Intel Xeon).", "r²SCAN single point with band energies (10 atoms, 5×5×5 k-mesh, bands at 102 k-points): 24 s on 16 vCPUs (Intel Xeon).", "Together these used 54 vCPU-minutes."]}}